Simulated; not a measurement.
{"material": "amorphous ZnSnO₃", "defect": "Hf in place of Sn", "method": "These results are calculated by density functional theory, in the hybrid HSE06 unless a key names another functional. The film is modelled by 6 periodic cells, with no surface, which were chosen from 8 for a low energy and a wide gap. First the learned potential PET-MAD-S 1.6 quenched them from the melt at about 60 K/ps, with springs to keep hot anions from pairing. r²SCAN then aged each by keeping whichever of over 100 local disturbances lowered it, and r²SCAN+rVV10 relaxed it to zero stress. Plain r²SCAN then relaxed its atoms once more. Each site is a random Sn atom of a cell. The film only relaxes about the defect, and isn't melted or annealed with it, so an impurity that was there during growth may be bonded otherwise. Our plane-wave PAW DFT code relaxed each charge at fixed volume and spin, first in r²SCAN (500 eV) from distorted starts and from the neighbouring charges' structures, and then in HSE06 (450 eV) from the best of those, at the k-point (¼, ¼, ¼), with Γ too for the band edges. Spin–orbit coupling and zero-point motion are left out. Charged cells have Kumagai and Oba's correction, and vertical levels that of Gake et al., both in our own code, with the film's dielectric constants from perturbation theory in r²SCAN, at Γ in one to three of its cells.", "known_error": "In our tests, mostly on vacancies, H and main-group guests in oxides and nitrides, a site's thermodynamic level in HSE06 moved by 0.05 eV in VASP at the same structures (root mean square), by 0.2 in a cell four times as large, and by 0.2 with 60% more starts, which moved a mean of six sites by 0.1. Most hardly moved, and a few by 1 eV or more. Those starts moved HSE06's vertical levels by 0.4 eV, and formation energies in both HSE06 and r²SCAN by 0.2, apart from two sites in Si₃N₄. Where we compared them, HSE06's gaps of such cells lay from about 1.5 eV under measured ones (SiO₂ and AlN) to about 1 over (Nb₂O₅), so whether a level near an edge is in a real film's gap isn't settled.", "check_against_measurements": "In HSE06, eleven vertical levels in amorphous oxides were 0.9 eV from measured absorption, photoemission and detrapping energies (root mean square), which misses our bar of 0.6, though an absorption also has the attraction that these leave out. The error in a change was 1.2 eV, against 2.1 for predicting none. HSE06's thermodynamic levels in two silicate glasses failed against redox potentials in melts: under 80% of pairs were in order, and changes were worse than predicting none. A melt compensates each charge and these cells don't, and the errors follow the defect's charge, by about 1 eV for each unit.", "definitions": "A level is the Fermi level at which two relaxed charges are equal in energy, whatever barrier lies between them. A vertical level keeps the atoms of its first charge, and has no attraction between electron and hole. Each method's edges are its own highest filled and lowest empty levels of the same cell with nothing added. They can be tail states, and they and the film's own traps can lie on the miscoordinated atoms that a fast quench leaves. U is the level at which a charge gains an electron less that at which it loses one. It is given only at sites where every carrier is on or beside the defect, and the spin on the Hf changes in both steps with no bond between anions made or broken, so its mean needn't be the difference of the mean levels. A carrier counts as spread if under about half of it lies in a sphere of 15 atoms' volume. So small a cell can't hold a shallow, hydrogen-like state. A state with no unpaired electron is spin-restricted. Each method has its own state of each charge, which is the lowest that it found, except that one with a spread carrier has to be 0.7 eV lower to count, and one with a carrier trapped elsewhere 0.5 eV. Charges that weren't tried can be lower, as the film itself can trap further carriers. A bond is any contact within 0.45 Å of the covalent radii's sum that no third atom bridges at over 80°. Formation energies have the Fermi level at the method's own valence edge, and exchange atoms with hcp Hf and grey Sn. They leave out what the glass itself gained, where undoing the defect shows a gain. If the Hf held all the change, its formal valence would be the charge plus 4.", "charges_tried": ["+1", "0", "−1"], "sites": 6, "levels": [{"charges": "+1/0", "above_valence_edge_in_hse06_ev": {"mean": 0.76, "standard_deviation": 0.22, "sites": 6}, "below_conduction_edge_in_hse06_ev": {"mean": 1.74, "standard_deviation": 0.25, "sites": 6}, "above_valence_edge_by_site_in_hse06_ev": [0.8, 0.95, 1.06, 0.45, 0.71, 0.62], "above_valence_edge_where_all_carriers_are_on_or_beside_the_defect_in_hse06_ev": {"mean": 0.71, "standard_deviation": 0.26, "sites": 4}, "above_valence_edge_in_r2scan_ev": {"mean": 0.01, "standard_deviation": 0.21, "sites": 6}, "notes_on_hse06": ["At 4 of the 6 sites the spin changes on the atoms beside the Hf, and hardly on the Hf itself.", "At 2 of the 6 sites a carrier lies mainly on the film's atoms beyond the defect's first neighbours at charge +1, in a trap that the film has anyway or that the defect made."]}, {"charges": "0/−1", "above_valence_edge_in_hse06_ev": null, "below_conduction_edge_in_hse06_ev": null, "above_valence_edge_by_site_in_hse06_ev": [null, null, null, null, null, null], "notes_on_hse06": ["At all 6 sites there is no value, as a carrier is spread over the cell at charge −1."]}], "vertical_levels": [{"from_charge": "+1", "to_charge": "0", "above_valence_edge_in_hse06_ev": {"mean": 2.38, "standard_deviation": 0.4, "sites": 4}, "below_conduction_edge_in_hse06_ev": {"mean": 0.14, "standard_deviation": 0.44, "sites": 4}, "above_valence_edge_by_site_in_hse06_ev": [null, null, 2.97, 2.17, 2.29, 2.1], "notes_on_hse06": ["At 2 of the 6 sites there is no value, as a carrier lay away from the defect, the orbital nearest the gap wasn't the defect's, the changed state wasn't found on it, or a calculation failed. The mean leaves such sites out.", "At 1 of the 6 sites it lies within the conduction band."]}, {"from_charge": "0", "to_charge": "+1", "above_valence_edge_in_hse06_ev": {"mean": -0.24, "standard_deviation": 0.07, "sites": 2}, "below_conduction_edge_in_hse06_ev": {"mean": 2.71, "standard_deviation": 0.02, "sites": 2}, "above_valence_edge_by_site_in_hse06_ev": [null, null, -0.19, null, -0.29, null], "notes_on_hse06": ["At 4 of the 6 sites there is no value, as a carrier lay away from the defect, the orbital nearest the gap wasn't the defect's, the changed state wasn't found on it, or a calculation failed. The mean leaves such sites out.", "At 2 of the 6 sites it lies within the valence band."]}], "states_in_hse06": [{"charge": "+1", "sites_by_where_its_carriers_lie": {"on or beside the defect": 4, "some trapped elsewhere in the film": 2}, "sites_where_it_is_the_lowest_of_the_charges_tried_somewhere_in_the_gap": 6, "sites_by_unpaired_electrons": {"1": 6}, "sites_by_element_with_most_spin": {"O": 6}, "the_guests_spin_and_bonds_are_of": "the 4 of these sites with no carrier elsewhere", "spin_on_the_added_Hf_where_the_state_has_unpaired_electrons": {"mean": -0.01, "standard_deviation": 0.0, "sites": 4}, "bonds_of_the_added_Hf": {"O": {"mean_number": 6.5, "mean_length_angstrom": 2.14}}, "formation_energy_in_r2scan_ev": {"mean": -5.6, "standard_deviation": 0.21, "sites": 6}}, {"charge": "0", "sites_where_it_is_the_lowest_of_the_charges_tried_somewhere_in_the_gap": 6, "sites_by_unpaired_electrons": {"0": 6}, "bonds_of_the_added_Hf": {"O": {"mean_number": 6.2, "mean_length_angstrom": 2.13}}, "formation_energy_in_r2scan_ev": {"mean": -5.6, "standard_deviation": 0.15, "sites": 6}}, {"charge": "−1", "sites_by_where_its_carriers_lie": {"some spread over the cell": 6}, "sites_where_it_is_the_lowest_of_the_charges_tried_somewhere_in_the_gap": 0}], "film": {"cells": 6, "atoms_in_a_cell": {"O": 63, "Sn": 21, "Zn": 21}, "atoms_of_all_its_cells_by_number_of_bonds_in_r2scan": {"O": {"2": 3, "3": 251, "4": 124}, "Sn": {"4": 1, "5": 35, "6": 90}, "Zn": {"3": 5, "4": 87, "5": 31, "6": 3}}, "density_in_r2scan_rvv10_g_per_cm3": 6.31, "static_dielectric_constant_in_r2scan": 15.21, "electronic_dielectric_constant_in_r2scan": 4.31, "gap_in_hse06_ev": 2.5, "gap_in_r2scan_ev": 1.29, "cells_found_to_trap_one_hole_stably_with_nothing_added_in_hse06": "6 of 6", "level_of_that_hole_above_valence_edge_in_hse06_ev": {"mean": 0.72, "standard_deviation": 0.16, "sites": 6}, "cells_found_to_trap_one_electron_stably_with_nothing_added_in_hse06": "0 of 6"}, "run_times": ["a batch of r²SCAN relaxations in our DFT code, 67 runs (105 atoms): 14 to 1,115 s each on 16 vCPUs (AMD EPYC).", "a batch of r²SCAN single points in our DFT code, 6 runs (105 atoms): 11 to 14 s each on 16 vCPUs (AMD EPYC).", "a batch of HSE06 relaxations in our DFT code, 32 runs (105 atoms): 68 to 2,454 s each on 16 vCPUs (AMD EPYC, Intel Xeon).", "a batch of HSE06 single points in our DFT code, 10 runs (105 atoms): 33 to 403 s each on 16 vCPUs (AMD EPYC)."]}